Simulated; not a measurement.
{"formula": "BiGaSnO5", "space_group": "C2/c", "property": "orbital make-up of the electronic states", "method": {"name": "r²SCAN, with Löwdin's projections of the states", "program": "our DFT code", "known_error": "In our tests on 61 crystals, our DFT code and VASP agreed within 0.05 eV on a centre and 1 point on a share nine times in ten, but another choice of orbitals often changes a share by 10 to 60% of itself, and typically moves a centre by 0.1 eV, or by 0.3 for an early metal's d and 0.7 for a metal's p."}, "notes": ["Our DFT code projects the states on free atoms' orbitals, made orthogonal by Löwdin's method, and our own script averages over energy, so counts and shares are approximate.", "A shell's centre is the mean energy of the middle 80% of its filled states, over all its element's atoms, and its marks are the means around their 10% and 90% points. Its count includes its share of the bonds, so a formally empty shell has one too.", "What a shell has below the lowest energy that is counted, as in the 2s bands of N, O and F, is left out, so its count can be short.", "Energies are from the valence-band top, and states are counted down to −12 eV, or −17 for Bi 6s, Ga 4s and Sn 5s. A shell may have gaps between its marks, so its centre is a mean and needn't be a level. Weight in a distant band can pull a mark far out, and the centre too.", "The shares of the highest filled and the lowest empty state are means over any states that are degenerate with them. Those within 0.3 eV can differ, since a flatter band nearby can outweigh that state.", "The rest of the states lies in shells that aren't named, such as most elements' outer s, or in no orbital, as between the atoms.", "These states are calculated without spin–orbit coupling, which would split Bi 6p and Sn 5p.", "The remaining notes are on the crystal's structure and ground state.", "With spin–orbit coupling a gap in r²SCAN is usually too narrow, so it needn't be nearer the real one than the gap without."], "values": {"filled_shells": {"Bi 6s": {"electrons_per_atom": 1.9, "centre_eV": -8.37, "lower_mark_eV": -9.6, "upper_mark_eV": -0.7}, "Bi 6p": {"electrons_per_atom": 1.2, "centre_eV": -3.46, "lower_mark_eV": -4.8, "upper_mark_eV": -1.8}, "Ga 4s": {"electrons_per_atom": 0.5, "centre_eV": -5.61, "lower_mark_eV": -7.2, "upper_mark_eV": -3.5}, "Ga 4p": {"electrons_per_atom": 0.8, "centre_eV": -3.53, "lower_mark_eV": -5.9, "upper_mark_eV": -1.8}, "Sn 5s": {"electrons_per_atom": 0.6, "centre_eV": -6.61, "lower_mark_eV": -8.2, "upper_mark_eV": -4.2}, "Sn 5p": {"electrons_per_atom": 0.9, "centre_eV": -4.04, "lower_mark_eV": -5.7, "upper_mark_eV": -2.2}, "O 2p": {"electrons_per_atom": 5.0, "centre_eV": -2.44, "lower_mark_eV": -5.5, "upper_mark_eV": -0.7}}, "shares_within_0.3_eV_of_the_valence_band_top_percent": {"O 2p": 81, "Bi 6s": 16, "the rest": 2}, "shares_within_0.3_eV_of_the_conduction_band_bottom_percent": {"Bi 6p": 76, "O 2p": 11, "Sn 5p": 3, "Ga 4s": 1, "the rest": 8}, "shares_of_the_highest_filled_state_percent": {"O 2p": 81, "Bi 6s": 17, "the rest": 2}, "shares_of_the_lowest_empty_state_percent": {"Bi 6p": 84, "O 2p": 4, "Sn 5p": 4, "Ga 4p": 1, "the rest": 7}}, "structure": {"cell": {"a": 6.805, "b": 9.292, "c": 7.356, "beta": 113.64}, "sites": [["Bi", "4e", 0, 0.3271, 0.25], ["Ga", "4e", 0, 0.6787, 0.25], ["Sn", "4a", 0, 0, 0], ["O", "4e", 0, 0.086, 0.25], ["O", "8f", 0.111, 0.2085, 0.6067], ["O", "8f", 0.1865, 0.4462, 0.9302]], "relaxed_in": "r²SCAN", "starting_structure": "a calculated one from the Alexandria database"}, "ground_state": {"method": "r²SCAN", "program": "our DFT code", "energy_above_hull_meV_per_atom": 61, "magnetic_order": "none"}, "notes_on_the_results": {"notes": ["The remaining notes are on the crystal's structure and ground state.", "Without spin–orbit coupling, a wide gap in r²SCAN of an oxide of Bi is typically within about 10% of the measured edge of absorption."]}, "run_times": {"this_property": ["Our DFT code, r²SCAN single point with density of states (16 atoms, 100 k-points, 1,089-point k-mesh for the density of states): 32 s on 16 vCPUs (AMD EPYC)."]}}